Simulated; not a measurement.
{"formula": "PdAuS2", "space_group": "R-3m", "property": "orbital make-up of the electronic states", "method": {"name": "r²SCAN, with Löwdin's projections of the states", "program": "our DFT code", "known_error": "In our tests on 61 crystals, our DFT code and VASP agreed within 0.05 eV on a centre and 1 point on a share nine times in ten, but another choice of orbitals often changes a share by 10 to 60% of itself, and typically moves a centre by 0.1 eV, or by 0.3 for an early metal's d and 0.7 for a metal's p."}, "notes": ["Our DFT code projects the states on free atoms' orbitals, made orthogonal by Löwdin's method, and our own script averages over energy, so counts and shares are approximate.", "A shell's centre is the mean energy of the middle 80% of its filled states, over all its element's atoms, and its marks are the means around their 10% and 90% points. Its count includes its share of the bonds, so a formally empty shell has one too.", "Energies are from the Fermi level, and states are counted down to −12 eV, or −17 for S 3p. A shell may have gaps between its marks, so its centre is a mean and needn't be a level. Weight in a distant band can pull a mark far out, and the centre too.", "Densities of states are of both spins, and are converged to about 5%, except beside narrow peaks and in dips. Those at the Fermi level are averaged over about 0.1 eV, so beside a steep edge they take in its tail.", "The rest of the states lies in shells that aren't named, such as most elements' outer s, or in no orbital, as between the atoms. Most metals' empty p shells aren't projected on, so their neighbours' counts and shares take in part of that weight.", "These states are calculated without spin–orbit coupling, which would split Au 5d."], "caution": "The crystal's structure or ground state is in some doubt; see the notes after the results.", "values": {"filled_shells": {"Pd 4d": {"electrons_per_atom": 8.7, "centre_eV": -4.07, "lower_mark_eV": -6.3, "upper_mark_eV": -2.1}, "Au 5d": {"electrons_per_atom": 9.5, "centre_eV": -3.8, "lower_mark_eV": -5.8, "upper_mark_eV": -2.4}, "S 3p": {"electrons_per_atom": 4.5, "centre_eV": -4.39, "lower_mark_eV": -7.0, "upper_mark_eV": -1.5}}, "states_at_the_fermi_level_per_eV_per_atom": 0.56, "mean_states_per_eV_per_atom_in_ranges_from_the_fermi_level": {"−1.5 to 0 eV": 0.23, "−0.3 to 0 eV": 0.54, "0 to 0.3 eV": 0.58, "0 to 1.5 eV": 0.5}, "shares_at_the_fermi_level_percent": {"S 3p": 45, "Pd 4d": 34, "Au 5d": 4, "the rest": 16}, "states_at_the_fermi_level_per_eV_per_atom_of_its_element": {"Pd 4d": 0.77, "Au 5d": 0.096, "S 3p": 0.51}}, "structure": {"cell": {"a": 3.63, "c": 21.135}, "sites": [["Pd", "3a", 0, 0, 0], ["Au", "3b", 0, 0, 0.5], ["S", "6c", 0, 0, 0.392]], "relaxed_in": "r²SCAN", "starting_structure": "a calculated one from the Alexandria database"}, "ground_state": {"method": "r²SCAN", "program": "our DFT code", "energy_above_hull_meV_per_atom": 93, "magnetic_order": "antiferromagnetic", "kind_of_order_is_decided_in_this_method": false}, "notes_on_the_results": {"notes": ["Within 1.5 eV of the Fermi level the density of states, per eV and atom and averaged over about 0.1 eV, is highest (0.87) at +0.35 eV. It stays above half of that from −0.23 to +0.88 eV. Within 1.5 eV of the Fermi level it is lowest (0.056) at −0.85 eV.", "The remaining notes are on the crystal's structure and ground state.", "The magnetic order is undecided, since the lowest states are too close to rank with confidence. Only some starts reach its moments, and DFT often gives such a metal moments that the real one lacks, so this one's may not be real."]}, "run_times": {"this_property": ["Our DFT code, r²SCAN single point with density of states (8 atoms, 11×11×11 k-mesh, 21×21×21 k-mesh for the density of states, spin-polarised): 93 s on 16 vCPUs (Intel Xeon)."]}}